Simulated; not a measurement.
{"formula": "CaSn2I6", "space_group": "R-3m", "property": "effective masses", "method": {"name": "r²SCAN+rVV10 without spin–orbit coupling or phonons, as the bare bands' conductivity masses, averaged over each edge's carriers at 300 K", "program": "The DFT code and BoltzTraP2 26.3.1", "known_error": "We have no test on bands as narrow as its holes', whose masses depend strongly on the functional, and whose real carriers often hop as small polarons, while in our tests the electrons' masses of 12 semiconductors were 8% off HSE06's."}, "notes": ["A carrier's mass is the harmonic mean over directions.", "The distance to the next band is the least at one k-point, among the states within 0.1 eV of the edge.", "Spin–orbit coupling on its heavy atoms can change the masses markedly.", "The remaining notes are on the crystal's structure and ground state.", "The gap of a halide in r²SCAN+rVV10 is typically 25 to 35% too narrow, by our tests.", "With spin–orbit coupling a gap in r²SCAN+rVV10 is usually too narrow, so it needn't be nearer the real one than the gap without."], "values": {"electron_mass_mₑ": 0.41, "electron_masses_by_direction_mₑ": {"in the ab plane": 0.28, "along c": 10}, "electron_density_of_states_mass_mₑ": 0.54, "effective_density_of_conduction_states_at_300_K_per_cm3": 9.8e+18, "conduction_bottom_at": "Γ", "distance_to_the_next_conduction_band_eV": 0.1, "hole_mass_mₑ": 3.5, "hole_masses_by_direction_mₑ": {"in the ab plane": 3.2, "along c": 4.2}, "hole_density_of_states_mass_mₑ": 4.6, "effective_density_of_valence_states_at_300_K_per_cm3": 2.4e+20, "valence_top_at": "Γ", "distance_to_the_next_valence_band_eV": 0.02}, "structure": {"cell": {"a": 4.473, "c": 63.27}, "sites": [["Ca", "3a", 0, 0, 0], ["Sn", "6c", 0, 0, 0.4444], ["I", "6c", 0, 0, 0.0817], ["I", "6c", 0, 0, 0.1928], ["I", "6c", 0, 0, 0.3054]], "relaxed_in": "r²SCAN+rVV10", "starting_structure": "a calculated one, made by putting other elements into a structure from the Materials Project or the Crystallography Open Database and relaxing it with the learned potential PET-OMat"}, "ground_state": {"method": "r²SCAN+rVV10", "program": "dft", "energy_above_hull_meV_per_atom": 1, "magnetic_order": "none"}, "run_times": {"this_property": ["r²SCAN+rVV10 single point with band energies, 2 runs (9 atoms, 25 k-points): 8 s (bands at 1 k-point) and 16 s (bands at 24 k-points) on 4 vCPUs (Intel Xeon).", "r²SCAN+rVV10 single point with band energies, 5 runs (9 atoms, 25 k-points): from 9 s (bands at 57 k-points) to 21 s (bands at 320 k-points) on 16 vCPUs, summing to 78 s.", "BoltzTraP2, band interpolation and Boltzmann transport (9 atoms, 4 bands, 425 irreducible k-points): 10 s on 4 vCPUs (Intel Xeon).", "Together these used 23 vCPU-minutes."]}}